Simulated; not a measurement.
{"formula": "KPrGeSe4", "space_group": "P2_1", "property": "dielectric response", "method": {"name": "r²SCAN perturbation theory for the field, and r²SCAN+rVV10 finite displacements for the vibrations, at 0 K", "program": "our DFT code", "known_error": "In our tests against measurements, in r²SCAN, electronic permittivities of main-group and closed-shell compounds were typically 4% too high (65 crystals), and static ones under 20 were 4% off (85, mostly measured at room temperature), but no tested crystal had 4f in the core without being an oxide."}, "notes": ["The indices and the reflectance, at normal incidence, hold well below the gap and above the vibrations, and the polarisability is by Clausius and Mossotti's relation. A single permittivity is a mean over directions, and the single index and the reflectance follow from the mean electronic permittivity. The principal indices are listed lowest first, and the birefringence is their spread.", "Tensors have x along a and y in the plane of a and b, and a Born tensor is that of the atom at its site's listed position, with a row for each direction of the field. An element's sites are numbered in the structure's order.", "The listed frequencies are harmonic, at Γ and transverse, with each degenerate set given once. Stability away from Γ wasn't calculated.", "The static permittivity is for a cell that keeps its shape, so it leaves out any part from a piezoelectric strain.", "The remaining notes are on the crystal's structure and ground state.", "Pr is calculated as trivalent, with its 4f electrons held in the core, so their moment and levels are left out. Its PAW file is pslibrary's, regenerated with an added f projector that was set by agreement with VASP.", "The gap in r²SCAN+rVV10 is usually too narrow, but the 4f levels that are left out, above all Pr's and Tb's, can really lie inside a wide gap, and make the real one narrower still."], "structure": {"cell": {"a": 6.867, "b": 7.035, "c": 8.882, "beta": 107.89}, "sites": [["K", "2a", 0.2437, 0, 0.4376], ["Pr", "2a", 0.2695, 0.9951, 0.9459], ["Ge", "2a", 0.2819, 0.5256, 0.1847], ["Se", "2a", 0.0793, 0.5792, 0.921], ["Se", "2a", 0.0833, 0.5301, 0.3539], ["Se", "2a", 0.4687, 0.2681, 0.765], ["Se", "2a", 0.4884, 0.252, 0.2207]], "relaxed_in": "r²SCAN+rVV10", "starting_structure": "a measured one from the Crystallography Open Database"}, "values": {"static_permittivity": 10.2, "electronic_permittivity": 5.4, "ionic_permittivity": 4.79, "refractive_index": 2.32, "principal_refractive_indices": [2.103, 2.41, 2.444], "birefringence": 0.341, "reflectance_below_the_gap": 0.159, "electronic_polarisability_Å3_per_formula_unit": 29.0, "static_permittivity_tensor": [[11.9, 0, -0.07], [0, 11.7, 0], [-0.07, 0, 6.97]], "electronic_permittivity_tensor": [[5.97, 0, -0.07], [0, 5.81, 0], [-0.07, 0, 4.42]], "born_charges_e": [{"site": "K", "mean": 1.38, "tensor": [[1.19, -0.01, 0], [0.01, 1.18, 0], [-0.1, 0.04, 1.79]]}, {"site": "Pr", "mean": 3.45, "tensor": [[4.57, -0.03, -0.19], [0.04, 3.6, 0.11], [0.12, -0.18, 2.19]]}, {"site": "Ge", "mean": 2.17, "tensor": [[2.76, -0.03, -0.06], [0.02, 2.32, -0.38], [-0.37, -0.02, 1.44]]}, {"site": "Se1", "mean": -1.82, "tensor": [[-2.29, -0.43, -0.16], [-0.38, -1.8, 0.34], [-0.13, 0.14, -1.38]]}, {"site": "Se2", "mean": -1.75, "tensor": [[-2.42, -0.11, 0.18], [-0.11, -1.06, -0.06], [0.32, -0.13, -1.77]]}, {"site": "Se3", "mean": -1.71, "tensor": [[-1.88, -0.13, 0.03], [0.05, -2.11, -0.15], [0.07, -0.07, -1.14]]}, {"site": "Se4", "mean": -1.73, "tensor": [[-1.93, -0.08, 0.2], [0.09, -2.14, -0.28], [0.09, -0.19, -1.12]]}], "infrared_active_frequencies_cm-1": [51, 56, 59, 62, 66, 70, 71, 73, 79, 81, 89, 92, 97, 100, 101, 104, 108, 113, 114, 121, 124, 126, 127, 132, 141, 143, 151, 156, 157, 165, 177, 217, 219, 271, 273, 287, 292, 303, 304], "permittivity_that_each_adds": [0.02, 0.14, 0.4, 0.19, 0.04, 0.27, 0.0, 0.07, 0.05, 0.01, 0.0, 0.05, 0.02, 0.0, 0.17, 0.03, 0.15, 0.0, 0.75, 0.0, 0.01, 0.1, 0.49, 0.49, 0.06, 0.14, 0.47, 0.01, 0.19, 0.0, 0.07, 0.0, 0.01, 0.15, 0.02, 0.02, 0.06, 0.15, 0.0], "other_optical_frequencies_cm-1": [], "highest_polar_longitudinal_frequency_cm-1": 317}, "ground_state": {"method": "r²SCAN+rVV10", "program": "our DFT code", "energy_above_hull_meV_per_atom": 0, "magnetic_order_without_4f_moments": "none"}, "notes_on_the_results": {"notes": ["Of the 4.79 that the ions add to the mean permittivity, 0.75 comes from the vibration at 114 cm⁻¹ (kinetic energy 49% Pr, 39% Se and 11% Ge), 0.49 from that at 127 cm⁻¹ (72% K and 26% Se) and 0.49 from that at 132 cm⁻¹ (67% Se and 27% Pr). The lowest vibration that adds 0.1 or more is at 56 cm⁻¹ (53% Se, 26% Pr and 14% K), and adds 0.14. The polar vibrations' mean frequency, weighted by what each adds and taken over inverse squares, is 97 cm⁻¹.", "The lowest optical vibration's kinetic energy is 83% Se, and the highest one's 63% Ge and 36% Se."]}, "run_times": {"this_property": ["Our DFT code, r²SCAN+rVV10 finite-difference Γ-point phonons with their ground state (14 atoms, 36 k-points): 29 min on 16 vCPUs (Intel Xeon).", "Our DFT code, r²SCAN DFPT permittivity and Born charges with their ground state (14 atoms, 36 k-points, 432-point k-mesh for the field's response in a reduced basis): 7.6 min on 16 vCPUs (Intel Xeon).", "Together these used 9.7 vCPU-hours."]}}